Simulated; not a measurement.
{"formula": "PdGeTe3", "space_group": "C2/m", "property": "spin–orbit splittings at the band edges", "method": {"name": "r²SCAN with spin–orbit coupling", "program": "dft", "known_error": "In our tests on 11 semiconductors with no atom heavier than tellurium, r²SCAN's split-off energies were typically 5% under the measured ones (in Carrier and Wei, arXiv:cond-mat/0403409), while its gaps are usually too narrow, and its spin splittings have had only one test against measurement (Sakano et al., arXiv:1205.3005)."}, "notes": ["The bands, and so the gap, were made self-consistent with spin–orbit coupling, with no atom moved.", "The crystal has an inversion, which with time reversal keeps every level twofold, so no band's spins are split.", "Coordinates of k are in the reciprocal axes of the conventional cell.", "The remaining notes are on the crystal's structure and ground state.", "Without spin–orbit coupling, a narrow gap in r²SCAN+rVV10 of a compound of Sb, Te, Hg or Tl can be too wide as well as too narrow."], "structure": {"cell": {"a": 15.896, "b": 3.938, "c": 9.959, "beta": 104.41}, "sites": [["Pd", "4i", 0.1203, 0, 0.4692], ["Ge", "4i", 0.4112, 0, 0.1941], ["Te", "4i", 0.1322, 0, 0.979], ["Te", "4i", 0.3097, 0, 0.3639], ["Te", "4i", 0.4207, 0, 0.7083]], "relaxed_in": "r²SCAN+rVV10", "starting_structure": "a calculated one from the Open Quantum Materials Database"}, "values": {"r²SCAN_gap_without_the_coupling_eV": 0.3, "r²SCAN_gap_with_the_coupling_eV": 0.34, "valence_top_at": "Γ", "conduction_bottom_at": "near k = (0.21, 0, −0.52)", "valence_spin_splitting_meV": 0, "valence_spin_splitting_coefficient_α_eV_Å": 0, "conduction_spin_splitting_meV": 0, "conduction_spin_splitting_coefficient_α_eV_Å": 0}, "ground_state": {"method": "r²SCAN+rVV10", "program": "dft", "energy_above_hull_meV_per_atom": 82, "magnetic_order": "none"}, "notes_on_the_results": {"notes": ["Without the coupling, neither edge is a threefold level that lies clear of the other bands, so no split-off energy is given."]}, "run_times": {"this_property": ["r²SCAN single point, 2 runs (10 atoms): 12 s (36 k-points) and 28 s (120 k-points) on 4 vCPUs (Intel Xeon).", "r²SCAN single point with band energies (10 atoms, 96 k-points, bands at 141 k-points): 23 s on 16 vCPUs (Intel Xeon).", "r²SCAN single point with band energies, 2 runs (10 atoms, 96 k-points): 26 s (bands at 6 k-points) and 34 s (bands at 30 k-points) on 4 vCPUs (Intel Xeon).", "r²SCAN+SOC single point with band energies (10 atoms, 60 k-points, with a search for the band edges over many further k-points): 15 s on 16 vCPUs (AMD EPYC).", "Together these used 17 vCPU-minutes."]}}